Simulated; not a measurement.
{"formula": "CaAl2Sb2O7", "space_group": "R32", "property": "electric field gradients and quadrupole couplings", "method": {"name": "r²SCAN", "program": "dft", "known_error": "In our tests on 74 crystals, 83 quadrupole couplings of various elements lay typically 10% from the measured ones, and within 25% four times in five, though small ones can be far off."}, "notes": ["The gradients are for atoms at rest. Vzz is the tensor's principal value of largest size. A coupling is the size of eQVzz/h, for the isotope's tabulated quadrupole moment Q (Stone, IAEA, INDC(NDS)-0833, 2021). A site's number counts its element's sites in the structure's order.", "Spin–orbit coupling is left out, which can move the gradients at and beside Sb. In our tests it moved some heavy elements' by next to nothing, and Bi's in Bi₂Se₃ by over half.", "The remaining notes are on the crystal's structure and ground state.", "The gap in r²SCAN is typically 20 to 30% too narrow, by our tests."], "values": {"sites": {"Ca": {"Vzz_1e21_V_per_m2": -1.6, "asymmetry": 0.0, "isotope": "43Ca", "quadrupole_coupling_size_MHz": 1.58, "highest_NQR_line_MHz": 0.338}, "Al": {"Vzz_1e21_V_per_m2": -0.25, "asymmetry": 0.0, "isotope": "27Al", "quadrupole_coupling_size_MHz": 0.876, "highest_NQR_line_MHz": 0.263}, "Sb": {"Vzz_1e21_V_per_m2": -34.4, "asymmetry": 0.0, "Vzz_axis": "along c", "isotope": "121Sb", "quadrupole_coupling_size_MHz": 452, "highest_NQR_line_MHz": 136}, "O1": {"Vzz_1e21_V_per_m2": 3.28, "asymmetry": 0.0, "isotope": "17O", "quadrupole_coupling_size_MHz": 2.03, "highest_NQR_line_MHz": 0.609}, "O2": {"Vzz_1e21_V_per_m2": 7.09, "asymmetry": 0.71, "isotope": "17O", "quadrupole_coupling_size_MHz": 4.39, "highest_NQR_line_MHz": 1.22}}}, "structure": {"cell": {"a": 5.271, "c": 22.7}, "sites": [["Ca", "3a", 0, 0, 0], ["Al", "6c", 0, 0, 0.4239], ["Sb", "6c", 0, 0, 0.2221], ["O", "3b", 0, 0, 0.5], ["O", "18f", -0.0004, 0.6311, 0.0654]], "relaxed_in": "r²SCAN", "starting_structure": "a calculated one, made by putting other elements into a structure from the Materials Project or the Crystallography Open Database and relaxing it with the learned potential PET-OMat"}, "ground_state": {"method": "r²SCAN", "program": "dft", "energy_above_hull_meV_per_atom": 54, "magnetic_order": "none"}, "notes_on_the_results": {"notes": ["By Löwdin's projections, Sb's p orbital along the axis of Vzz holds 0.88 electrons, and the two across it 0.52 each on average. These counts move charge from anions to cations, so they compare only between sites with like neighbours, and to about 0.03 electron. In our tests such counts followed large changes of a gradient, but not always those of about 10%."]}, "run_times": {"this_property": ["r²SCAN single point with electric field gradients (12 atoms, 196 k-points): 10 s on 4 vCPUs (AMD EPYC).", "r²SCAN single point (12 atoms, 196 k-points): 15 s on 4 vCPUs (AMD EPYC).", "Together these used 1.7 vCPU-minutes."]}}